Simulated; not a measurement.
{"formula": "Y4TeSe5", "space_group": "C2/m", "property": "phonon spectrum", "method": {"name": "harmonic phonons by finite displacements in r²SCAN+rVV10", "program": "The DFT code for the forces and phonopy 4.13 for the interpolation, with our own scripts for the force constants and sums", "known_error": "In our tests of r²SCAN on insulators without moments, the highest optical frequency at Γ, without any longitudinal shift, was typically 1.3% from the measured one (91 crystals) and the entropy at 298 K 1.2% (62), with nine in ten within about 6 and 4%, but one soft polar mode was 30% too low."}, "notes": ["The force constants are from frozen waves at 6 distinct wavevectors, on a superlattice that is at least 8 Å across.", "The LO–TO splitting is from Born charges and ε∞ found by perturbation theory with r²SCAN.", "The optical frequencies at Γ are without the shift of the longitudinal modes.", "The sums over the modes are given whether or not the crystal survives to each temperature, and leave out anharmonicity and thermal expansion.", "An instability between the calculated wavevectors could be missed, as could a weak one to a uniform strain.", "The Debye temperature is that of a Debye spectrum with the same mean frequency, and can lie far from the usual one, which rests on the sound waves.", "The dispersion's lines are in the reciprocal axes of the conventional cell, and run from Γ up to the wave that doubles the primitive cell. A point with * is interpolated, which is least sure for the lowest branches, and can make a real mode imaginary. At ζ = 0 the longitudinal modes have their shift for that direction. On a superlattice under 10 Å across, a low mode with * can be off by half or more, as one was in our test of HfVGe.", "Wavevectors q are in the reciprocal axes of the conventional cell.", "The values leave out spin–orbit coupling."], "caution": "Some of these results are doubtful; see the notes after them.", "values": {"has_imaginary_modes": null, "highest_frequency_cm-1": 264, "optical_frequencies_at_gamma_cm-1": [51, 51, 56, 58, 59, 77, 101, 109, 111, 115, 121, 124, 131, 146, 148, 156, 157, 161, 172, 173, 183, 187, 194, 196, 201, 206, 224], "highest_longitudinal_frequency_at_gamma_cm-1": 264, "frequencies_at_zone_boundary_cm-1": {"q = (1, 0, 1/2)": [10, 45, 46, 48, 62, 71, 76, 79, 81, 95, 96, 111, 111, 111, 122, 127, 137, 146, 148, 158, 160, 172, 173, 175, 189, 194, 214, 218, 238, 252], "q = (0, 0, 1/2)": [25, 35, 37, 42, 56, 69, 70, 72, 79, 96, 101, 110, 113, 114, 126, 132, 137, 146, 155, 159, 159, 173, 176, 182, 193, 201, 212, 216, 224, 224], "q = (1, 0, 0)": [27, 30, 34, 43, 51, 56, 59, 79, 81, 100, 108, 109, 112, 114, 124, 127, 142, 144, 156, 159, 159, 173, 173, 176, 184, 195, 206, 219, 237, 243], "q = (1/2, 1/2, 0)": [51, 55, 66, 68, 76, 83, 91, 97, 103, 109, 114, 116, 116, 121, 129, 135, 140, 147, 153, 167, 168, 174, 176, 181, 187, 191, 193, 207, 212, 216], "q = (1/2, 1/2, 1/2)": [52, 57, 65, 67, 75, 84, 94, 101, 108, 113, 116, 117, 120, 123, 126, 137, 142, 147, 152, 168, 170, 172, 178, 180, 188, 189, 190, 205, 206, 209]}, "dispersion_cm-1": {"(ζ, 0, 0)": {"ζ = 0": [0, 0, 0, 51, 51, 57, 59, 59, 77, 102, 109, 111, 115, 124, 124, 131, 146, 148, 156, 157, 161, 172, 173, 183, 191, 196, 198, 207, 224, 260], "ζ = 1/2*": [14, 19, 39, 45, 48, 57, 59, 62, 79, 104, 109, 111, 115, 118, 124, 130, 144, 147, 154, 158, 160, 172, 173, 178, 185, 198, 203, 218, 223, 255], "ζ = 1": [27, 30, 34, 43, 51, 56, 59, 79, 81, 100, 108, 109, 112, 114, 124, 127, 142, 144, 156, 159, 159, 173, 173, 176, 184, 195, 206, 219, 237, 243]}, "(0, ζ, 0)": {"ζ = 0": [0, 0, 0, 51, 52, 56, 58, 59, 77, 101, 111, 112, 115, 121, 126, 131, 146, 148, 156, 161, 167, 172, 183, 187, 194, 196, 201, 207, 224, 236], "ζ = 1/2*": [54, 57, 61, 71, 74, 85, 88, 95, 103, 109, 115, 116, 116, 124, 126, 135, 141, 148, 153, 167, 168, 174, 176, 181, 187, 190, 199, 200, 214, 216], "ζ = 1": [27, 30, 34, 43, 51, 56, 59, 79, 81, 100, 108, 109, 112, 114, 124, 127, 142, 144, 156, 159, 159, 173, 173, 176, 184, 195, 206, 219, 237, 243]}, "(0, 0, ζ)": {"ζ = 0": [0, 0, 0, 51, 51, 58, 58, 59, 77, 102, 109, 111, 115, 121, 124, 131, 146, 149, 157, 157, 161, 173, 183, 187, 193, 196, 201, 207, 224, 230], "ζ = 1/4*": [17, 25, 28, 46, 56, 58, 65, 68, 78, 98, 102, 109, 113, 122, 126, 132, 143, 146, 156, 158, 160, 173, 176, 185, 193, 201, 203, 215, 221, 229], "ζ = 1/2": [25, 35, 37, 42, 56, 69, 70, 72, 79, 96, 101, 110, 113, 114, 126, 132, 137, 146, 155, 159, 159, 173, 176, 182, 193, 201, 212, 216, 224, 224]}}, "density_of_states": {"bin_width_cm-1": 20, "percent_of_modes": [0, 2, 9, 10, 8, 14, 10, 10, 15, 11, 8, 3, 1, 0]}, "mean_frequency_cm-1": 132, "mean_frequency_by_element_cm-1": {"Y": 139, "Te": 113, "Se": 130}, "debye_temperature_of_the_mean_frequency_K": 253, "widest_gap_cm-1": 0, "zero_point_energy_meV_per_atom": 24.5, "vibrational_free_energy_meV_per_atom": {"50 K": 24, "100 K": 18, "200 K": -6, "298 K": -41, "600 K": -194, "1000 K": -456}, "vibrational_entropy_J_per_K_mol_atoms": {"50 K": 5.5, "100 K": 15.3, "200 K": 29.9, "298 K": 39.3, "600 K": 56.4, "1000 K": 69.0}, "isochoric_heat_capacity_J_per_K_mol_atoms": {"50 K": 9.8, "100 K": 18.3, "200 K": 22.9, "298 K": 24.0, "600 K": 24.7, "1000 K": 24.9}, "isochoric_specific_heat_at_298_K_J_per_g_K": 0.273, "mean_on_site_force_constant_N_per_m": {"Y": 117, "Te": 106, "Se": 92}, "rms_displacement_along_one_axis_at_298_K_Å": null, "rms_displacement_along_one_axis_at_0_K_Å": null, "rms_displacement_by_axis_at_298_K_Å": null}, "structure": {"cell": {"a": 17.899, "b": 4.146, "c": 8.46, "beta": 107.97}, "sites": [["Y", "4i", 0.1863, 0, 0.1313], ["Y", "4i", 0.4922, 0, 0.7244], ["Te", "2a", 0, 0, 0], ["Se", "2c", 0, 0, 0.5], ["Se", "4i", 0.3324, 0, 0.66], ["Se", "4i", 0.341, 0, 0.1259]], "relaxed_in": "r²SCAN+rVV10", "starting_structure": "a calculated one from the Alexandria database"}, "ground_state": {"method": "r²SCAN+rVV10", "program": "dft", "energy_above_hull_meV_per_atom": 97, "magnetic_order": "none"}, "notes_on_the_results": {"notes": ["The zone's boundary is listed only where a wave doubles the cell. The softest mode there has 68% of its kinetic energy on Se and 32% on Y. Se moves furthest.", "The spectrum has no gap wider than 6 cm⁻¹.", "A mode at Γ or on the zone's boundary is too soft, beside the calculation's noise, to be sure of its frequency or that it's real, so the displacements are unsettled and may be far off, and the sums at 50 to 200 K are less sure than the rest.", "The remaining notes are on the crystal's structure and ground state.", "In r²SCAN+rVV10, a gap as narrow as this crystal's is often half the real one, or less."]}, "run_times": {"this_property": ["r²SCAN+rVV10 single point, 90 runs: from 17 s (10 atoms, 192 k-points) to 2.2 min (20 atoms, 96 k-points) on 16 vCPUs, summing to 83 min.", "r²SCAN DFPT permittivity and Born charges with their ground state (10 atoms, 160 k-points, further k-points of its own for the field's response): 3.3 min on 16 vCPUs (Intel Xeon).", "phonopy, phonon spectrum and thermal properties from given force constants (10 atoms): 3 s on 4 vCPUs (AMD EPYC).", "phonopy, phonon density of states from given force constants (10 atoms): 2 s on 4 vCPUs (AMD EPYC).", "phonopy, phonon dispersion from given force constants (10 atoms): 1 s on 4 vCPUs (AMD EPYC).", "Together these used 23 vCPU-hours."]}}